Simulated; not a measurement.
{"formula": "Ca2AcBiO6", "space_group": "R3", "property": "orbital make-up of the electronic states", "method": {"name": "r²SCAN, with Löwdin's projections of the states", "program": "our DFT code", "known_error": "In our tests on 61 crystals, our DFT code and VASP agreed within 0.05 eV on a centre and 1 point on a share nine times in ten, but another choice of orbitals often changes a share by 10 to 60% of itself, and typically moves a centre by 0.1 eV, or by 0.3 for an early metal's d and 0.7 for a metal's p."}, "notes": ["Our DFT code projects the states on free atoms' orbitals, made orthogonal by Löwdin's method, and our own script averages over energy, so counts and shares are approximate.", "A shell's centre is the mean energy of the middle 80% of its filled states, over all its element's atoms, and its marks are the means around their 10% and 90% points. Its count includes its share of the bonds, so a formally empty shell has one too.", "What a shell has below the lowest energy that is counted, as in the 2s bands of N, O and F, is left out, so its count can be short.", "Energies are from the valence-band top, and states are counted down to −12 eV, or −17 for Bi 6s. A shell may have gaps between its marks, so its centre is a mean and needn't be a level. Weight in a distant band can pull a mark far out, and the centre too.", "The shares of the highest filled and the lowest empty state are means over any states that are degenerate with them. Those within 0.3 eV can differ, since a flatter band nearby can outweigh that state.", "The rest of the states lies in shells that aren't named, such as most elements' outer s, or in no orbital, as between the atoms. Most metals' empty p shells aren't projected on, so their neighbours' counts and shares take in part of that weight.", "The empty d shell of Ca is projected on for the shares, and not for the counts.", "The d shells of Ca and Ac are wide enough to take in part of the neighbours' states, so their weight in the filled states can be too high.", "The f shell of Ac is empty in the free atom, so its count is mixed in from other states, and its weight in the filled states depends much on the projection.", "These states are calculated without spin–orbit coupling, which would split Bi 6p.", "The remaining notes are on the crystal's structure and ground state.", "The gap in r²SCAN is typically 20 to 30% too narrow, by our tests."], "structure": {"cell": {"a": 5.919, "c": 15.51}, "sites": [["Ca", "3a", 0, 0, 0], ["Ca", "3a", 0, 0, 0.4924], ["Bi", "3a", 0, 0, 0.7031], ["Ac", "3a", 0, 0, 0.2196], ["O", "9b", 0.0137, 0.7346, 0.6115], ["O", "9b", 0.0348, 0.3308, 0.7686]], "relaxed_in": "r²SCAN", "starting_structure": "a calculated one from the Alexandria database"}, "values": {"filled_shells": {"Bi 6s": {"electrons_per_atom": 1.0, "centre_eV": -7.97, "lower_mark_eV": -9.5, "upper_mark_eV": -7.8}, "Bi 6p": {"electrons_per_atom": 1.2, "centre_eV": -3.33, "lower_mark_eV": -3.6, "upper_mark_eV": -2.8}, "Ac 6d": {"electrons_per_atom": 1.2, "centre_eV": -1.91, "lower_mark_eV": -3.7, "upper_mark_eV": -0.8}, "Ac 5f": {"electrons_per_atom": 0.5, "centre_eV": -1.32, "lower_mark_eV": -3.9, "upper_mark_eV": -0.3}, "O 2p": {"electrons_per_atom": 5.1, "centre_eV": -1.33, "lower_mark_eV": -3.5, "upper_mark_eV": -0.3}}, "shares_within_0.3_eV_of_the_valence_band_top_percent": {"O 2p": 91, "Ca 3d": 2, "Ac 5f": 2, "Ac 6d": 1, "the rest": 4}, "shares_within_0.3_eV_of_the_conduction_band_bottom_percent": {"O 2p": 48, "Bi 6s": 22, "Ca 3d": 3, "Ac 6d": 1, "Ac 5f": 1, "Bi 6p": 1, "the rest": 24}, "shares_of_the_highest_filled_state_percent": {"O 2p": 92, "Ca 3d": 2, "Ac 5f": 1, "Ac 6d": 1, "the rest": 5}, "shares_of_the_lowest_empty_state_percent": {"O 2p": 43, "Bi 6s": 19, "Ca 3d": 3, "the rest": 34}}, "ground_state": {"method": "r²SCAN", "program": "our DFT code", "energy_above_hull_meV_per_atom": 46, "magnetic_order": "none"}, "run_times": {"this_property": ["Our DFT code, r²SCAN single point with density of states, 2 runs (10 atoms, 5×5×5 k-mesh, 12×12×12 k-mesh for the density of states): 32 to 33 s each on 16 vCPUs (Intel Xeon).", "Of these, the runs added for the analysis of the shells (methods run: r²SCAN) used 8.8 vCPU-minutes.", "Of these, the runs added for the analysis of the band edges (methods run: r²SCAN) used 8.5 vCPU-minutes.", "A calculation may also rest on runs that weren't added for it."]}}